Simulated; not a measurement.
{"film": "amorphous In–Ga–Zn oxide (In:Ga:Zn = 1:3:2)", "defect": "an oxygen vacancy", "method": "Plane-wave PAW DFT in VASP 6.6.1, with the potentials In_d, Ga_d_GW, Zn, O and H, at 450 eV, in a periodic amorphous cell of about 72 metal atoms, made self-consistent at the one k-point (¼, ¼, ¼). Each run begins with a rough one in PBEsol, which in a charged cell gives a BRMIX warning, as it starts from neutral atoms. Every run is a single point at a structure that r²SCAN relaxed in our DFT code, in a cell that a learned potential had quenched. A defect's structure is a minimum from a search about one site. It needn't be the lowest there, nor its charge the stable one. The cell has one defect for about 100 O, and a uniform background cancels any charge. Its O are matched to the perfect film's by the least movement, which also names any vacant site, and a distance from the defect is from the nearest of that site and its H. r²SCAN and LAK are meta-GGAs, and HSE06 is a screened hybrid. A shift is a core electron's binding energy, as XPS sees it, less its element's mean in the perfect cell. An initial-state shift has no hole, and is that of the depth of r²SCAN's 1s level, for the metals too. A shift with the hole comes from the cost in total energy of taking an electron from one atom's O 1s, In 3d, Ga 2p or Zn 2p shell and out of the cell, while the valence electrons relax, without spin, and the atoms and the other core electrons are held. That cost less the 1s level's depth is set against its mean over eight O, or two atoms of that metal, drawn at random from the perfect cell, and the difference is added to the initial-state shift. A defect's cell is aligned with the perfect one on the levels of the half of the atoms that lie furthest from the defect. The atoms described are any hydroxyl's O, the nearest metal to any H on metal and, where electrons are trapped, the nearby metal or pair of metals whose spheres gain most s electrons in r²SCAN. Beside an H, those must also match the metals that hold the electrons in our DFT code. If that leaves no O or no metal, the most changed one is added, which is that within 4 Å whose 1s level the defect moves most, up or down. In, Ga and Zn count as bonded to O within 2.65, 2.35 and 2.5 Å, and to H within 2.45, 2.2 and 2.25, and H to O within 1.3.", "film's_making": "The film is modelled by 8 cubic, periodic and stoichiometric cells of 168 atoms, with no surface and no hydrogen of their own. A learned potential cooled each from a melt, at 10 K/ps from 1,900 to 700 K, at no pressure. r²SCAN relaxed the cells to zero pressure, though a cube keeps a shear stress of about 1 GPa, and aged them: it put a vacancy (neutral, and +2) or a proton at each O, or a hydride beside each metal atom, relaxed, undid that and relaxed again, and kept any form that was over 0.04 eV lower with no O–O or metal–metal bond. A wider search can still find lower ones. A sputtered or ALD film isn't made so, and its structure may differ.", "known_errors": "An initial-state shift can have the wrong sign beside a defect: in our first 450 or so defects, r²SCAN's hole added 0.4 to 1.0 eV at a hydroxyl, and took 0.3 to 1.0 eV from a metal with trapped electrons, 0.2 ± 0.1 from a hydride's metal and 0.1 ± 0.2 from an O beside a vacancy. Beside a charged defect that was alone, with no free carriers, the shifts would be roughly 0.2 eV higher for each positive charge and lower for each negative one, which can be 100% of them, and that isn't added. The few drawn atoms leave the zero of the shifts with a hole unsure by about 0.04 eV, or 8% of a shift of 0.5 eV. In five defects' cells, a cutoff of 600 eV or four k-points moved r²SCAN's shifts by at most 0.01 eV, or 2% of their mean size. Between gases, such shifts were within about 5% of those of PySCF with all electrons, though each metal had only two or three gases. No larger cell was tried, and no second code has repeated a film.", "lab_check": "Against hydroxyls' measured O 1s shifts in eight crystalline hydroxides and oxyhydroxides, r²SCAN's were 14% (0.16 eV) off on average, mostly too small, which passes our bar of 25%. LAK's and HSE06's were 12% off. In amorphous InGaZnO₄, ZnGa₂O₄ and ZnAl₂O₄, seven separations of O 1s from a metal's line, less the same in that metal's own oxide, were 92% (0.23 eV) off in r²SCAN, which misses that bar, though the sources themselves scatter by 0.1 to 0.3 eV. The shifts of metal–metal bonds in GaSe and InSe had the right sign and were 33% too small, but are too few for a test. No shift at a vacancy or a hydride was checked.", "series": "XPS shifts: oxygen vacancies in amorphous In–Ga–Zn oxide (In:Ga:Zn = 1:3:2)", "cell": {"name": "cell 5, site 78", "atoms_with_no_defect": "In12 Ga36 Zn24 O96", "side_Å": 12.89, "film's_density_g/cm³": 5.48}, "charge": "0", "metals_about_the_vacant_site_in_the_perfect_film": "InGaZn2", "atoms_within_4_Å_of_the_defect_or_described_below,_by_their_numbers_in_this_cell,_xyz_in_Å": "the vacant site: 0.00 0.00 0.00; Ga 28: -0.63 1.25 0.45; Zn 61: -1.01 -0.89 -0.70; Zn 69: 1.26 -1.50 1.17; O 96: 0.69 2.22 -0.59; O 166: -0.04 -2.43 0.02; O 145: 2.39 0.14 1.18; In 2: 2.41 0.90 -0.78; O 88: -0.02 1.83 2.23; O 144: -0.47 -1.43 -2.59; O 155: 2.44 -1.08 -1.39; O 157: -1.87 2.53 -0.41; O 147: 0.39 -1.07 2.99; O 136: -2.99 -1.12 -0.48; Ga 35: 1.28 -1.94 -2.53; Zn 52: -1.58 -1.41 2.84; O 148: -2.86 0.01 2.28; Ga 40: 0.59 0.70 3.58; Ga 23: -0.67 3.27 -1.79; O 82: 2.53 -3.01 0.46; Zn 48: -1.48 -3.67 0.44", "atoms": [{"line": "O 1s of atom 145", "is": "the most changed O within 4 Å", "neighbours_(and_how_many_O_each_metal_has)": "Ga at 1.85 Å (4 O), Zn at 1.99 Å (4 O), In at 2.10 Å (5 O)", "from_the_defect_Å": 2.66, "in_the_perfect_film": "Ga at 1.82 Å (4 O), Zn at 2.04 Å (5 O), In at 2.11 Å (6 O)", "moved_from_there_Å": 0.11, "initial-state_shift_in_r²SCAN_eV": -0.02, "of_which_the_change_from_the_perfect_film_eV": 0.42, "shift_with_the_hole_eV": {"r²SCAN": -0.11, "LAK": -0.1, "HSE06": -0.1}}, {"line": "Ga 2p of atom 28", "is": "a metal with a share of the trapped electrons", "neighbours": "O at 1.94, 1.97 and 1.98 Å; nearest metal Zn at 2.46 Å", "from_the_defect_Å": 1.47, "in_the_perfect_film": "O at 1.79, 1.86, 1.87 and 1.91 Å; nearest metal Ga at 2.97 Å", "moved_from_there_Å": 0.35, "s_electrons_gained_in_r²SCAN": 0.14, "initial-state_shift_in_r²SCAN_eV": 0.32, "of_which_the_change_from_the_perfect_film_eV": -0.26, "shift_with_the_hole_eV": {"r²SCAN": -0.12, "LAK": -0.1, "HSE06": -0.15}}, {"line": "Zn 2p of atom 61", "is": "a metal with a share of the trapped electrons", "neighbours": "O at 1.96, 2.00 and 2.04 Å; nearest metal Ga at 2.46 Å", "from_the_defect_Å": 1.52, "in_the_perfect_film": "O at 1.93, 1.94, 1.94 and 1.94 Å; nearest metal Zn at 2.92 Å", "moved_from_there_Å": 0.47, "s_electrons_gained_in_r²SCAN": 0.05, "initial-state_shift_in_r²SCAN_eV": 0.58, "of_which_the_change_from_the_perfect_film_eV": 0.81, "shift_with_the_hole_eV": {"r²SCAN": -0.1, "LAK": -0.21, "HSE06": -0.14}}], "other_atoms_within_4_Å": {"columns": "the atom (and its neighbours), its distance from the defect in Å, its initial-state shift in r²SCAN, and the change in that from the perfect film, in eV", "rows": ["Zn 69 (4 O, was 5 O) 2.28 0.47 0.56", "O 96 (In2Ga2) 2.39 0.39 -0.01", "O 166 (Zn4) 2.43 -0.29 0.37", "In 2 (5 O, was 6 O) 2.69 0.20 0.06", "O 88 (Ga3) 2.89 0.68 -0.35", "O 144 (InGaZn) 2.99 0.05 0.04", "O 155 (InGa2) 3.01 0.25 0.17", "O 157 (Ga2Zn2) 3.17 0.57 -0.37", "O 147 (GaZn3) 3.20 0.61 0.03", "O 136 (Ga2Zn) 3.23 0.07 -0.17", "Ga 35 (4 O) 3.44 0.32 0.04", "Zn 52 (4 O) 3.54 -0.06 -0.06", "O 148 (Ga2Zn) 3.66 0.05 -0.17", "Ga 40 (4 O) 3.70 0.28 -0.07", "Ga 23 (5 O) 3.79 0.09 -0.09", "O 82 (Ga2Zn2) 3.96 0.13 0.21", "Zn 48 (4 O) 3.98 -0.12 0.11"]}, "initial-state_shifts_in_r²SCAN_of_the_cell's_95_O": {"mean_change_from_the_perfect_film_of_the_11_within_4_Å_eV": 0.02, "greatest_eV": {"here": 0.81, "at_the_same_sites_in_the_perfect_film": 1.03}, "number_over_+0.8_eV": {"here": 2, "at_the_same_sites_in_the_perfect_film": 2}}, "mean_seconds_for_one_hole_on_16_vCPUs,_with_the_last_two_starting_from_r²SCAN's_orbitals": {"the start in PBEsol": 235, "r²SCAN": 411, "LAK": 387, "HSE06": 2725}, "run_times": ["r²SCAN ground state, with core levels and field gradients, in VASP, 2 runs (167 to 168 atoms): 504 to 796 s each on 16 vCPUs (Intel Xeon).", "single points with a core hole in r²SCAN, then LAK, then HSE06, in VASP, 3 runs (167 atoms): 3,555 to 3,873 s each on 16 vCPUs (AMD EPYC, Intel Xeon).", "LAK ground state, with core levels and field gradients, in VASP (167 atoms): 1,401 s on 16 vCPUs (AMD EPYC).", "HSE06 ground state, with core levels and field gradients, in VASP (167 atoms): 4,213 s on 16 vCPUs (AMD EPYC)."]}